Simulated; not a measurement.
{"formula": "SrNb6O16", "space_group": "Amm2", "property": "Pockels effect", "method": {"name": "r²SCAN perturbation theory for χ⁽²⁾, the Raman tensors, the Born charges and the vibrations at Γ, in a clamped cell at 0 K and at low optical frequency", "program": "The DFT code, with our own scripts for combining those by Veithen, Gonze and Ghosez's formula", "known_error": "In our tests of χ⁽²⁾, from which the electrons' part follows, on 17 crystals with gaps over 1.5 eV in r²SCAN, a main entry was typically 15% from the one measured with infrared light and at worst 3 times it, in NaNO₂, and small entries were far rougher."}, "notes": ["The electrons' response keeps r²SCAN's own gap, which is about 2.2 eV on its k-mesh, though a mesh can miss the band edges. The electrons' part of r doesn't rest on the vibrations, and is given for its own best directions.", "The remaining notes are on the crystal's structure and ground state.", "The gap in r²SCAN is typically 20 to 30% too narrow, by our tests."], "caution": "Some of these results are doubtful; see the notes after them.", "values": {"largest_r_pm_per_V": null, "largest_n3r_pm_per_V": null, "largest_n3r_over_the_permittivity_along_the_field_pm_per_V": null, "largest_electrons_part_pm_per_V": 0.25, "refractive_indices_for_light_polarised": {"along a": 2.61, "along b": 2.243, "along c": 2.311}}, "structure": {"cell": {"a": 3.862, "b": 10.361, "c": 14.839}, "sites": [["Sr", "2a", 0, 0, -0.0005], ["Nb", "2b", 0.5, 0, 0.1914], ["Nb", "2b", 0.5, 0, 0.4051], ["Nb", "4e", 0.5, 0.1817, 0.8368], ["Nb", "4e", 0.5, 0.1868, 0.5837], ["O", "2a", 0, 0, 0.1747], ["O", "2a", 0, 0, 0.396], ["O", "2b", 0.5, 0, 0.5417], ["O", "2b", 0.5, 0, 0.8864], ["O", "4d", 0, 0.1716, 0.86], ["O", "4d", 0, 0.186, 0.5861], ["O", "4e", 0.5, 0.1242, 0.2879], ["O", "4e", 0.5, 0.1277, 0.0844], ["O", "4e", 0.5, 0.1483, 0.7145], ["O", "4e", 0.5, 0.1926, 0.4451]], "relaxed_in": "r²SCAN", "starting_structure": "a calculated one from the Materials Project"}, "ground_state": {"method": "r²SCAN", "program": "dft", "energy_above_hull_meV_per_atom": 19, "magnetic_order": "none"}, "notes_on_the_results": {"notes": ["No r is given. A vibration at Γ is imaginary, at 204i cm⁻¹, so in r²SCAN the crystal would distort, unless zero-point motion or heat holds it. The ions' response is given only at a minimum. That vibration's kinetic energy is 51% O and 48% Nb. Moving the atoms along the vibration at 204i cm⁻¹ would lower the space group to Cm.", "The k-points, the basis and the real-space grids leave an error of up to about 15% of the largest entry of χ⁽²⁾. That is the program's own bound, whose part from the k-points was 2 to 25 times the true error in our tests."]}, "run_times": {"this_property": ["r²SCAN DFPT Raman tensors and χ⁽²⁾ with their ground state (23 atoms, 54 k-points, 128-point k-mesh for the field's response in a reduced basis): 23 min on 16 vCPUs (Intel Xeon).", "r²SCAN DFPT Γ-point phonons, permittivity and Born charges with their ground state (23 atoms, 63 k-points, 128-point k-mesh for the field's response in a reduced basis): 10 min on 16 vCPUs (AMD EPYC).", "Together these used 8.8 vCPU-hours."]}}